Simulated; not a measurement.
{"formula": "CuGeSiP3", "space_group": "Cm", "property": "lattice thermal conductivity", "of": {"temperature_K": 600}, "method": {"name": "the phonons' Boltzmann equation with three-phonon, four-phonon and isotope scattering but none by electrons, and wave-like tunnelling between branches, on forces from r²SCAN", "program": "The DFT code, phono3py 4.13 and FourPhonon 1.3, with our own scripts for the force constants", "known_error": "In our test of r²SCAN near 300 K on 44 crystals that are bonded in three dimensions, it lay typically 13% above single crystals' measured values and 50% above polycrystals', and one in ten was off by a factor of 2. None of those was a metal or a magnet, or held hydrogen."}, "notes": ["Ge and Si are ordered here on sites with like surroundings, over which a real sample may mix them at random. The conductivity is the ordered model's. Scattering by disorder is left out, so the disordered alloy's may be several times lower, above all where it mixes unlike masses.", "The conductivity is a mean over directions, for the perfect lattice as it is at 0 K, whether or not that survives to this temperature.", "The force constants were fitted to the forces in 244 randomly displaced supercells, without the long-range forces of Born charges, which need a gap.", "In r²SCAN the crystal has no gap, or one of under 0.1 eV. Heat that electrons carry, which is most of a good metal's, is left out, and so is their scattering of phonons. In our test, InAs, InSb and black phosphorus, whose calculated gaps are under 0.1 eV, came within 13% of their measured conductivities. Cu, TiC and θ-TaN came within 15% of the lattice's part in published calculations that have that scattering, but W was 4 times as high. Al was about 2 to 3.5 times as high as published even without it. TiN, HfN, TaC and NbC, which were checked for their high values, were 4 to 9 times as high as published lattice parts.", "The strongest bonds set the cubic forces' share, which says little of a loosely held atom.", "The carriers' medians are weighted by the heat that each mode carries, and that of the free path needn't be the product of the other two. These medians follow whichever modes still carry the heat, so more scattering can raise them.", "Branches are counted from the lowest at each wavevector.", "The phonons' mesh has 2,210 wavevectors, and a listed mode's share of the heat is that of all its equivalent wavevectors together. The modes nearest Γ also stand for the longer waves that the mesh misses, so their shares, and those of the lowest frequencies, depend on the mesh.", "Tunnelling between branches is in the conductivity, and is left out of the shares of the heat and of the medians.", "The grains' walls are taken to scatter every phonon. The values by axis within one grain have the bulk crystal's tunnelling.", "An element's sites are numbered in the order in which the structure lists them.", "The heat capacity and the diffusivity too are the vibrations' alone.", "The supercells' electrons are smeared by 0.2 eV, which weakens any anomaly that comes from the Fermi surface.", "Wavevectors q are in the reciprocal axes of the conventional cell."], "caution": "The crystal's structure or ground state is in some doubt; see the notes after the results.", "values": {"conductivity_W_per_m_K": 12, "conductivity_by_axis_W_per_m_K": {"a": 12, "b": 15, "c": 10}, "principal_conductivities_W_per_m_K": [10, 12, 15], "isotopically_pure_conductivity_W_per_m_K": 13, "conductivity_in_100_nm_grains_W_per_m_K": 5.7, "conductivity_by_axis_within_one_100_nm_grain_W_per_m_K": {"a": 4.8, "b": 7.8, "c": 4.5}, "frequency_below_which_heat_is_carried_in_100_nm_grains_cm-1": {"50%": 82, "90%": 163}, "percent_of_heat_by_the_lowest_three_branches_in_100_nm_grains": 72, "lattice_thermal_diffusivity_mm2_per_s": 5.8, "isochoric_heat_capacity_MJ_per_m3_K": 2.15, "heat_carriers": {"median_free_path_nm": 150, "median_speed_km_per_s": 3.4, "median_lifetime_ps": 38, "percent_of_heat_capacity_that_carries_half_the_heat": 0.56}, "frequency_below_which_heat_is_carried_cm-1": {"50%": 56, "90%": 131}, "percent_of_heat_by_frequency_cm-1": {"0 to 20": 5, "20 to 40": 24, "40 to 60": 26, "60 to 80": 18, "80 to 100": 11, "100 to 120": 5, "120 to 140": 3, "140 to 160": 3, "160 to 180": 2, "over 180": 4}, "percent_of_heat_by_branch": {"1": 38, "2": 29, "3": 19, "4": 4, "5": 2, "6": 2, "7 to 18": 6}, "modes_that_carry_the_most_heat": [{"branch": 1, "at": "q = (0, 1/17, 0)", "equivalent_wavevectors": 2, "frequency_cm-1": 17, "speed_km_per_s": 3.2, "lifetime_ps": 650, "percent_of_heat": 3.4}, {"branch": 1, "at": "q = (0, 0, 1/13)", "equivalent_wavevectors": 2, "frequency_cm-1": 21, "speed_km_per_s": 4.2, "lifetime_ps": 280, "percent_of_heat": 2.4}, {"branch": 3, "at": "q = (0, 0, 1/13)", "equivalent_wavevectors": 2, "frequency_cm-1": 36, "speed_km_per_s": 6.7, "lifetime_ps": 98, "percent_of_heat": 2.1}, {"branch": 3, "at": "q = (0, 1/17, 0)", "equivalent_wavevectors": 2, "frequency_cm-1": 35, "speed_km_per_s": 6.6, "lifetime_ps": 90, "percent_of_heat": 1.9}, {"branch": 1, "at": "q = (1/5, 0, −1/13)", "equivalent_wavevectors": 2, "frequency_cm-1": 22, "speed_km_per_s": 3.7, "lifetime_ps": 260, "percent_of_heat": 1.9}, {"branch": 2, "at": "q = (1/5, 0, 0)", "equivalent_wavevectors": 2, "frequency_cm-1": 26, "speed_km_per_s": 4.4, "lifetime_ps": 190, "percent_of_heat": 1.9}, {"branch": 3, "at": "q = (1/5, 0, 0)", "equivalent_wavevectors": 2, "frequency_cm-1": 41, "speed_km_per_s": 6.7, "lifetime_ps": 75, "percent_of_heat": 1.8}, {"branch": 3, "at": "q = (1/5, 1/17, 0)", "equivalent_wavevectors": 4, "frequency_cm-1": 50, "speed_km_per_s": 6.1, "lifetime_ps": 54, "percent_of_heat": 1.8}], "heat_capacity_weighted_anharmonic_linewidth_percent_of_frequency": 1.8, "cubic_forces_at_classical_thermal_displacements_percent_of_harmonic": 22, "four_phonon_percent_of_heat_carrying_phonons_scattering": 11, "tunnelling_percent_of_conductivity": 1}, "structure": {"cell": {"a": 12.36, "b": 3.73, "c": 5.319, "beta": 115.37}, "sites": [["Cu", "2a", 0, 0, 0], ["Ge", "2a", 0.3354, 0, 0.3246], ["Si", "2a", 0.6616, 0, 0.6485], ["P", "2a", 0.1611, 0, 0.9029], ["P", "2a", 0.5031, 0, 0.2412], ["P", "2a", 0.8335, 0, 0.5943]], "relaxed_in": "r²SCAN", "starting_structure": "a calculated one from the Open Quantum Materials Database"}, "ground_state": {"method": "r²SCAN", "program": "dft", "energy_above_hull_meV_per_atom": 7, "magnetic_order": "none"}, "notes_on_the_results": {"notes": ["The direction of the lowest principal value lies 4° from c.", "The conductivity would be 13% higher without four-phonon scattering, and 1% lower in the relaxation-time approximation.", "Our own correction for the longest sound waves, which phono3py's mesh samples poorly, gives 14% of the conductivity.", "By the fitted force constants, the lowest optical mode at Γ is 94 cm⁻¹, moving the atoms mostly along b, with 47% of its kinetic energy on Cu, 26% on P (15% on P2) and 24% on Ge; and the lowest mode of the waves that double the cell, at the zone-boundary point q = (1, 0, 0), is 73 cm⁻¹, moving the atoms mostly along b, with 43% of its kinetic energy on Cu, 29% on Ge and 28% on P (16% on P2 and 10% on P3).", "A separate calculation of its harmonic spectrum, by frozen waves, found no imaginary mode at its own wavevectors.", "The remaining notes are on the crystal's structure and ground state.", "The ground state's bands, in r²SCAN, touch or overlap only slightly, and that functional can close a real gap."]}, "run_times": {"this_property": ["Drawing of randomly displaced supercells: 2 s on 4 vCPUs (AMD EPYC).", "r²SCAN single point, 200 runs: from 9 s (18 atoms, 70 k-points) to 43 s (30 atoms, 45 k-points) on 16 vCPUs (AMD EPYC), summing to 51 min.", "r²SCAN single point, 48 runs (18 atoms, 48 k-points): 20 to 30 s each on 4 vCPUs (AMD EPYC), summing to 19 min.", "phono3py and FourPhonon, phonon Boltzmann transport with three-phonon scattering and randomly sampled four-phonon processes, after a fit of force constants to given forces (6 atoms, 2,210 three-phonon q-points): 5.7 min on 16 vCPUs (AMD EPYC).", "Together these used 16 vCPU-hours."]}}